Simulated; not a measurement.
{"formula": "KCo2Se3", "space_group": "P2_1/m", "property": "orbital make-up of the electronic states", "method": {"name": "r²SCAN, with Löwdin's projections of the states", "program": "our DFT code", "known_error": "In our tests on 61 crystals, our DFT code and VASP agreed within 0.05 eV on a centre and 1 point on a share nine times in ten, but another choice of orbitals often changes a share by 10 to 60% of itself, and typically moves a centre by 0.1 eV, or by 0.3 for an early metal's d and 0.7 for a metal's p."}, "notes": ["Our DFT code projects the states on free atoms' orbitals, made orthogonal by Löwdin's method, and our own script averages over energy, so counts and shares are approximate.", "A shell's centre is the mean energy of the middle 80% of its filled states, over all its element's atoms, and its marks are the means around their 10% and 90% points. Its count includes its share of the bonds, so a formally empty shell has one too.", "Energies are from the valence-band top, and states are counted down to −12 eV, or −17 for K 3p and Se 4p. A shell may have gaps between its marks, so its centre is a mean and needn't be a level. Weight in a distant band can pull a mark far out, and the centre too.", "The shares of the highest filled and the lowest empty state are means over any states that are degenerate with them. Those within 0.3 eV can differ, since a flatter band nearby can outweigh that state.", "The rest of the states lies in shells that aren't named, such as most elements' outer s, or in no orbital, as between the atoms. Most metals' empty p shells aren't projected on, so their neighbours' counts and shares take in part of that weight.", "These states are calculated without spin–orbit coupling, which would split Se 4p.", "The remaining notes are on the crystal's structure and ground state.", "A non-collinear magnetic order, of which none was calculated, may be lower.", "r²SCAN's large moments can open a gap in a chalcogenide or pnictide of Fe, Co or Ni that is really a metal, as FeSe is, though a real gap may also be over twice as wide.", "r²SCAN can choose the wrong magnetic order, or give one to a crystal that really has none."], "caution": "The crystal's structure or ground state is in some doubt; see the notes after the results.", "values": {"filled_shells": {"K 3p": {"electrons_per_atom": 6.0, "centre_eV": -14.44, "lower_mark_eV": -14.7, "upper_mark_eV": -14.1}, "Co 3d": {"electrons_per_atom": 7.6, "centre_eV": -2.15, "lower_mark_eV": -4.5, "upper_mark_eV": -0.6}, "Se 4p": {"electrons_per_atom": 4.7, "centre_eV": -3.25, "lower_mark_eV": -5.3, "upper_mark_eV": -0.8}}, "shares_within_0.3_eV_of_the_valence_band_top_percent": {"Co 3d": 52, "Se 4p": 44, "the rest": 5}, "shares_within_0.3_eV_of_the_conduction_band_bottom_percent": {"Co 3d": 76, "Se 4p": 19, "the rest": 5}, "shares_of_the_highest_filled_state_percent": {"Se 4p": 49, "Co 3d": 48, "the rest": 4}, "shares_of_the_lowest_empty_state_percent": {"Co 3d": 75, "Se 4p": 20, "the rest": 5}}, "structure": {"cell": {"a": 8.346, "b": 3.676, "c": 9.773, "beta": 118.2}, "sites": [["K", "2e", 0.0255, 0.25, 0.2505], ["Co", "2e", 0.4817, 0.25, 0.1482], ["Co", "2e", 0.5131, 0.25, 0.592], ["Se", "2e", 0.3453, 0.25, 0.8743], ["Se", "2e", 0.6807, 0.25, 0.4367], ["Se", "2e", 0.7213, 0.25, 0.859]], "relaxed_in": "r²SCAN", "starting_structure": "a calculated one from the Open Quantum Materials Database"}, "ground_state": {"method": "r²SCAN", "program": "our DFT code", "energy_above_hull_meV_per_atom": 49, "magnetic_order": "antiferromagnetic"}, "notes_on_the_results": {"notes": ["The highest energy at which K 3p holds most of the states is −14.11 eV, with no empty range between that and the next filled states.", "The remaining notes are on the crystal's structure and ground state.", "In its magnetic order, a distortion strains the crystal by up to 1.6% and shifts atoms by up to 0.06 Å, which is averaged out in the structure that is given."]}, "run_times": {"this_property": ["Our DFT code, r²SCAN single point with density of states (24 atoms, 80 k-points, 504-point k-mesh for the density of states, spin-polarised): 34 min on 16 vCPUs (Intel Xeon)."]}}